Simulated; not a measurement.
{"material": "amorphous SiO₂/largely crystalline HfO₂ with an oxide layer of 50% Pb and 50% Ti", "family": "dipole layers between amorphous silica and largely crystalline hafnia", "design": {"dopant": "Ti", "codopant": "Pb", "share": 50}, "added_cations_1e14_per_cm2": {"Pb": 3.63, "Ti": 3.63}, "method": "Learned potentials made this structure. NEP89 quenched the two films, and PET-MAD relaxed them, and then, with every mass set to 25 u, melted the middle of the stack at 5000 K, held it at 3200 K for 4.5 ps, cooled it to 1400 K in 9 ps and then to 100 K, and relaxed it. r²SCAN at 500 eV (PAW, Γ point, dipole correction) then relaxed it for up to 12 steps, towards 0.12 eV/Å. Atoms tagged 0 stayed where the potentials put them, and those tagged 2 moved as one body. The undoped stacks' and crystalline oxides' values were calculated beforehand in the DFT code, with the same PAW files. A threshold shift is the vacuum step of a blank, which is the same stack with a layer of HfO₂, less this stack's.", "check_against_measurements": "This method missed its check: for six elements, differences between mean shifts were 0.32 V off, where 0.25 was allowed and predicting no change gives 0.44. That supports a large change's direction, and not its size. The other quantities are unchecked. No measured shift was compared for Pb. Measured with Ti alone, in other stacks: about +0.25 V for 1 nm of its oxide (Maeng et al., Applied Physics Letters 96, 082905, 2010).", "limits": "There is no silicon channel, gate metal or fixed charge, and the layer was put at the interface by hand. The potentials have no explicit long-range electrostatics. PET-MAD's energies favour large dipoles more than r²SCAN's do, so it probably exaggerates differences between layers. The slab's free faces can set its gap. The melt's height is fixed by an assumed volume for each oxide, which the added thickness mostly repeats.", "note": "This is one small glass. Its step scatters from glass to glass by 0.6 to 1.2 V, depending on the layer, so only the mean of many is a prediction. A state's shares are as the DFT code divides it among the atoms, and another division would give other shares.", "zero_of_the_shifts": "The blank only adds HfO₂ to HfO₂, which should shift nothing, yet its vacuum step lies 0.26 ± 0.05 V from that of the stack with no layer, for an unknown cause. So the zero of these shifts is unsure by about that much, and those from the blank were mostly more negative than the measured ones.", "threshold_shift_of_all_cells_V": {"mean": -0.456, "standard_error": 0.061, "cells": 127, "mean_from_the_stack_with_no_layer": -0.196}, "r2SCAN": {"vacuum_step_hafnia_less_silica_eV": -0.688, "slab_gap_eV": 3.321, "highest_filled_state_shares": {"O": 0.95, "Si": 0.0, "Hf": 0.04, "Pb": 0.01, "Ti": 0.0}, "lowest_empty_state_shares": {"O": 0.26, "Si": 0.0, "Hf": 0.03, "Pb": 0.3, "Ti": 0.41}, "threshold_shift_V": -0.9, "largest_force_left_eV_per_angstrom": 0.087, "dopants": {"Pb": {"effective_coordination_number": 3.19, "oxygen_bond_angstrom": 2.305, "share_of_its_oxygens_on_Si": 0.17, "share_of_its_oxygens_on_Hf": 0.5}, "Ti": {"effective_coordination_number": 4.16, "oxygen_bond_angstrom": 1.853, "share_of_its_oxygens_on_Si": 0.12, "share_of_its_oxygens_on_Hf": 0.62}}, "Si_O_Si_bridges": 46, "oxygens_on_one_Si": 4, "O_O_bonds": 0}, "structure_from_the_learned_potentials": {"cell_angstrom": [10.5, 10.5, 29.0], "elements": "O Si O O Si O O O O O O O Si Si O O Si Si O O Si O O O O O O Si Si O Si Si O Si Si Si O Si O O O Si Si O O O O O Si Si O O Si Si O O O O O O Si O O O O Si O O O O Si O O O O Hf O O Hf O O O O O O O Hf O O O O O O Hf O O O O Hf O O O Hf Hf O O Hf Hf O O O O O O O O Hf O Hf O Hf Hf O Hf O Hf O Hf O Hf Hf O Hf O O Hf O Hf Hf O O Hf O Hf O O O O Pb O Pb Pb O O O Ti Pb O Ti O Ti Ti O O", "tags": "11101010001001110000010010011111101100010101111100010010000101001011001012222211221111222121212211221211112221111112122212222121211121212221121111111111111111111111", "positions_angstrom": [[2.921, 5.125, 10.258], [1.972, 7.987, 11.724], [10.369, 1.782, 10.658], [10.174, 3.996, 5.108], [4.875, 1.941, 11.27], [6.128, 1.006, 5.585], [5.92, 1.379, 10.207], [4.032, 7.667, 8.209], [0.287, 7.834, 7.423], [8.171, 8.088, 7.773], [4.38, 0.572, 12.036], [9.475, 1.37, 5.499], [5.433, 10.312, 6.48], [3.076, 3.798, 9.315], [9.89, 8.586, 9.742], [9.016, 10.347, 11.496], [9.619, 8.668, 8.173], [2.504, 10.096, 6.741], [2.319, 4.42, 5.486], [2.261, 8.677, 5.939], [0.765, 8.012, 5.879], [6.949, 7.051, 9.913], [1.303, 0.606, 6.368], [10.314, 9.224, 5.268], [8.548, 7.851, 11.868], [5.412, 8.695, 6.162], [7.575, 3.194, 5.409], [2.353, 5.016, 11.781], [4.557, 9.5, 11.653], [3.928, 2.767, 10.228], [6.986, 7.511, 11.504], [8.799, 1.307, 10.778], [10.018, 4.252, 9.767], [4.936, 7.294, 6.905], [4.509, 3.664, 13.642], [0.556, 3.192, 10.385], [6.409, 2.52, 7.712], [6.594, 1.3, 8.773], [6.242, 6.45, 7.352], [1.664, 3.01, 9.222], [8.523, 5.543, 8.331], [9.644, 8.886, 11.303], [10.264, 0.127, 6.152], [8.149, 1.208, 9.292], [3.818, 2.558, 14.557], [4.352, 9.406, 10.068], [6.596, 6.402, 12.615], [3.296, 8.7, 12.386], [9.132, 2.937, 5.816], [0.816, 5.0, 5.74], [6.099, 10.469, 7.962], [2.189, 7.938, 10.125], [6.217, 2.586, 6.086], [9.75, 4.507, 8.205], [1.771, 6.462, 12.242], [9.269, 3.171, 7.42], [0.504, 5.069, 7.338], [4.152, 6.164, 6.028], [0.719, 6.55, 5.175], [6.004, 8.793, 11.869], [3.755, 4.588, 6.259], [3.432, 4.608, 12.861], [2.544, 9.824, 8.333], [3.454, 4.271, 7.822], [0.576, 8.75, 12.083], [7.463, 6.754, 8.344], [5.349, 2.944, 12.434], [8.069, 2.19, 11.889], [3.888, 0.28, 6.339], [4.923, 3.544, 5.76], [3.26, 8.671, 9.172], [9.679, 10.195, 7.615], [1.366, 4.123, 20.08], [2.698, 2.388, 21.872], [10.473, 2.38, 22.067], [4.102, 7.629, 22.363], [2.731, 0.631, 23.824], [7.982, 0.631, 23.824], [10.399, 4.147, 18.611], [8.713, 2.98, 18.141], [10.466, 5.876, 22.072], [7.976, 4.13, 23.838], [0.851, 7.342, 16.395], [3.833, 5.609, 18.028], [3.909, 4.123, 20.192], [6.252, 7.448, 15.561], [9.349, 4.126, 22.363], [2.726, 4.128, 23.833], [0.292, 0.625, 23.882], [1.537, 9.576, 17.958], [2.69, 5.874, 21.875], [6.536, 4.223, 19.984], [7.94, 5.874, 21.877], [7.778, 9.339, 19.623], [7.949, 2.39, 21.877], [10.473, 9.374, 22.064], [3.698, 2.437, 18.11], [3.77, 7.488, 20.328], [1.44, 2.379, 23.455], [7.979, 7.627, 23.828], [1.349, 7.648, 19.775], [5.538, 7.634, 23.892], [5.519, 8.444, 17.151], [0.038, 0.46, 18.511], [1.42, 0.532, 20.044], [9.104, 4.189, 20.242], [4.102, 4.13, 22.362], [6.691, 2.382, 23.46], [5.219, 9.379, 22.071], [6.917, 10.012, 17.599], [1.329, 5.698, 18.167], [3.635, 7.749, 16.41], [8.926, 7.6, 20.274], [6.253, 2.338, 18.166], [6.708, 7.662, 18.893], [0.288, 7.628, 23.887], [7.748, 5.95, 19.645], [5.542, 0.63, 23.885], [9.354, 7.625, 22.36], [5.535, 4.13, 23.891], [5.058, 0.702, 18.448], [4.108, 0.632, 22.359], [2.727, 7.627, 23.83], [6.686, 5.879, 23.463], [5.224, 2.383, 22.07], [7.641, 2.404, 19.77], [5.216, 5.882, 22.076], [2.7, 9.28, 19.778], [2.697, 9.378, 21.874], [2.643, 5.836, 19.813], [0.043, 7.561, 18.296], [7.932, 0.059, 14.718], [1.439, 9.375, 23.455], [2.288, 5.037, 15.515], [7.949, 9.378, 21.875], [2.404, 2.341, 19.792], [0.285, 4.126, 23.889], [9.359, 0.626, 22.357], [6.689, 9.379, 23.457], [3.882, 0.761, 20.166], [9.113, 0.736, 20.023], [1.435, 5.874, 23.459], [6.583, 0.542, 19.915], [5.161, 4.059, 18.488], [1.171, 3.87, 11.747], [9.615, 0.765, 16.719], [0.893, 2.348, 18.317], [6.787, 4.974, 17.564], [9.105, 1.762, 13.759], [4.401, 9.244, 18.726], [2.604, 9.636, 15.842], [10.431, 5.815, 14.822], [9.384, 9.197, 18.365], [5.386, 4.686, 14.555], [10.036, 4.253, 16.431], [6.547, 6.07, 14.435], [2.2, 2.776, 15.929], [4.66, 10.306, 16.533], [8.127, 4.045, 16.554], [7.661, 2.536, 15.653], [2.517, 6.278, 16.726], [7.88, 0.709, 16.301], [9.244, 5.974, 18.286], [8.09, 5.314, 15.049]]}, "structure_after_r2SCAN": {"cell_angstrom": [10.5, 10.5, 29.0], "elements": "O Si O O Si O O O O O O O Si Si O O Si Si O O Si O O O O O O Si Si O Si Si O Si Si Si O Si O O O Si Si O O O O O Si Si O O Si Si O O O O O O Si O O O O Si O O O O Si O O O O Hf O O Hf O O O O O O O Hf O O O O O O Hf O O O O Hf O O O Hf Hf O O Hf Hf O O O O O O O O Hf O Hf O Hf Hf O Hf O Hf O Hf O Hf Hf O Hf O O Hf O Hf Hf O O Hf O Hf O O O O Pb O Pb Pb O O O Ti Pb O Ti O Ti Ti O O", "tags": "11101010001001110000010010011111101100010101111100010010000101001011001012222211221111222121212211221211112221111112122212222121211121212221121111111111111111111111", "positions_angstrom": [[2.917, 5.093, 10.257], [1.944, 7.942, 11.709], [10.384, 1.729, 10.603], [10.174, 3.996, 5.108], [4.864, 1.907, 11.26], [6.128, 1.006, 5.585], [5.918, 1.356, 10.204], [4.032, 7.667, 8.209], [0.287, 7.834, 7.423], [8.171, 8.088, 7.773], [4.35, 0.543, 12.024], [9.475, 1.37, 5.499], [5.433, 10.312, 6.48], [3.077, 3.773, 9.308], [9.87, 8.565, 9.744], [8.998, 10.326, 11.486], [9.619, 8.668, 8.173], [2.504, 10.096, 6.741], [2.319, 4.42, 5.486], [2.261, 8.677, 5.939], [0.765, 8.012, 5.879], [6.919, 7.068, 9.878], [1.303, 0.606, 6.368], [10.314, 9.224, 5.268], [8.496, 7.829, 11.862], [5.412, 8.695, 6.162], [7.575, 3.194, 5.409], [2.34, 4.961, 11.773], [4.527, 9.47, 11.663], [3.921, 2.734, 10.216], [6.941, 7.484, 11.468], [8.81, 1.291, 10.754], [10.022, 4.229, 9.759], [4.936, 7.294, 6.905], [4.457, 3.553, 13.642], [0.555, 3.149, 10.355], [6.409, 2.52, 7.712], [6.594, 1.3, 8.773], [6.242, 6.45, 7.352], [1.667, 2.988, 9.193], [8.523, 5.543, 8.331], [9.607, 8.855, 11.302], [10.264, 0.127, 6.152], [8.149, 1.188, 9.271], [3.817, 2.419, 14.55], [4.328, 9.384, 10.078], [6.509, 6.288, 12.457], [3.255, 8.668, 12.38], [9.132, 2.937, 5.816], [0.816, 5.0, 5.74], [6.099, 10.469, 7.962], [2.165, 7.917, 10.111], [6.217, 2.586, 6.086], [9.75, 4.507, 8.205], [1.778, 6.416, 12.234], [9.269, 3.171, 7.42], [0.504, 5.069, 7.338], [4.152, 6.164, 6.028], [0.719, 6.55, 5.175], [5.968, 8.753, 11.874], [3.755, 4.588, 6.259], [3.396, 4.504, 12.85], [2.544, 9.824, 8.333], [3.454, 4.271, 7.822], [0.539, 8.686, 12.077], [7.463, 6.754, 8.344], [5.339, 2.894, 12.433], [8.084, 2.212, 11.827], [3.888, 0.28, 6.339], [4.923, 3.544, 5.76], [3.243, 8.659, 9.172], [9.679, 10.195, 7.615], [0.933, 3.804, 19.796], [2.232, 2.066, 21.586], [10.007, 2.058, 21.781], [3.637, 7.308, 22.076], [2.265, 0.309, 23.537], [7.516, 0.31, 23.538], [10.007, 3.832, 18.323], [8.273, 2.738, 17.856], [10.0, 5.554, 21.785], [7.51, 3.809, 23.552], [0.527, 6.978, 16.033], [3.461, 5.307, 17.777], [3.467, 3.792, 19.904], [5.973, 7.412, 15.294], [8.883, 3.805, 22.077], [2.26, 3.806, 23.547], [-0.174, 0.303, 23.596], [1.078, 9.226, 17.64], [2.224, 5.552, 21.589], [6.096, 3.87, 19.741], [7.474, 5.552, 21.591], [7.356, 9.029, 19.339], [7.483, 2.068, 21.591], [10.007, 9.053, 21.777], [3.261, 2.139, 17.817], [3.312, 7.172, 20.034], [0.974, 2.057, 23.169], [7.513, 7.306, 23.542], [0.893, 7.322, 19.456], [5.072, 7.312, 23.606], [5.108, 8.165, 16.931], [-0.413, 0.13, 18.213], [0.959, 0.198, 19.746], [8.676, 3.888, 19.951], [3.636, 3.809, 22.076], [6.225, 2.06, 23.173], [4.753, 9.057, 21.784], [6.46, 9.754, 17.349], [0.947, 5.381, 17.864], [3.282, 7.408, 16.114], [8.432, 7.285, 19.997], [5.836, 2.03, 17.843], [6.266, 7.387, 18.591], [-0.178, 7.306, 23.601], [7.335, 5.625, 19.351], [5.076, 0.309, 23.599], [8.888, 7.304, 22.073], [5.069, 3.809, 23.605], [4.614, 0.405, 18.19], [3.642, 0.311, 22.072], [2.261, 7.305, 23.544], [6.22, 5.558, 23.176], [4.758, 2.061, 21.784], [7.214, 2.094, 19.483], [4.75, 5.56, 21.79], [2.232, 8.959, 19.489], [2.231, 9.056, 21.588], [2.217, 5.524, 19.532], [-0.327, 7.25, 17.906], [7.397, -0.025, 14.472], [0.973, 9.053, 23.169], [1.989, 4.609, 15.301], [7.483, 9.056, 21.589], [1.955, 2.019, 19.511], [-0.181, 3.804, 23.603], [8.893, 0.305, 22.071], [6.223, 9.057, 23.171], [3.422, 0.462, 19.886], [8.673, 0.421, 19.713], [0.969, 5.553, 23.173], [6.137, 0.254, 19.649], [4.758, 3.752, 18.235], [1.157, 3.821, 11.722], [9.042, 0.506, 16.499], [0.467, 2.016, 18.013], [6.395, 4.75, 17.399], [8.886, 1.577, 13.78], [3.935, 8.956, 18.457], [2.208, 9.273, 15.537], [10.198, 5.384, 14.5], [8.967, 8.853, 18.079], [5.281, 4.606, 14.557], [9.69, 3.914, 16.158], [6.384, 6.013, 14.278], [2.009, 2.34, 15.68], [4.208, 10.044, 16.281], [7.764, 3.884, 16.33], [7.281, 2.445, 15.36], [2.183, 5.914, 16.45], [7.309, 0.564, 16.075], [8.86, 5.666, 17.994], [7.9, 5.318, 14.973]]}, "run_times": ["melt and quench of 2 cells with the learned potential PET-MAD, 64 runs (164 atoms): 3,334 to 6,077 s each on 4 vCPUs (AMD EPYC).", "r²SCAN relaxation, 127 runs (164 atoms): 115 to 1,108 s each on 16 vCPUs (AMD EPYC, Intel Xeon).", "HSE06 single point, 4 runs (164 atoms): 477 to 693 s each on 16 vCPUs (AMD EPYC)."]}